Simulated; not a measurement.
{"material": "Cu(111) on TiSi₂(001) (C54 structure)", "family": "metal films on ceramics with which they would react", "design": {"metal": "Cu(111)", "substrate": "TiSi2(001)"}, "interface": "Cu(111) on TiSi₂(001) (C54 structure)", "metal_structure": "fcc", "model": "A clean film on a clean face, at 0 K. It is strained to a common cell with at least six of its atoms to a layer, and never to a smaller one or a multiple of that, even where the two lattices match, so it usually meets the face at many different sites. The work of adhesion is the work to part them, or twice the metal's surface energy if that is less. The contact angle follows from it by the Young–Dupré equation.", "method": "r²SCAN+rVV10 with PAW at 450 eV, in the DFT code. The learned potential PET-MAD searched for the face's reconstruction and the film's placing, and DFT relaxed the lowest that it found, with the ceramic's lower half held and the film's outer layers rigid. There is no dipole correction. Each material's crystal and surface energy, and an insulator's band edges, were calculated once beforehand, and aren't among this design's timed runs.", "check_against_measurements": {"summary": "This method failed its check. On 45 pairs that would react, changes in the work of adhesion were 1.3 J/m² from those of liquid drops, mostly read at second hand, where 0.45 was allowed and predicting none gives 0.94. Under half of the large changes had the right sign. The drops' works were divided by 0.78, for temperature. A real drop lies on the products of its reaction, while this film lies on the unreacted crystal. The angle was not scored, and the height and any barrier are unchecked.", "properties": {}}, "work_of_adhesion_J_per_m2": 3.3, "work_to_part_J_per_m2": 3.3, "work_to_part_before_sides_relax_J_per_m2": 3.64, "work_to_part_by_PET_MAD_J_per_m2": 2.79, "given_back_as_sides_relax_J_per_m2": {"film": 0.29, "ceramic": 0.05}, "contact_angle_degrees": 39, "metal_surface_energy_J_per_m2": 1.85, "ceramic_surface_energy_mean_of_both_faces_J_per_m2": 2.26, "first_layer_above_highest_ceramic_atom_angstrom": 2.09, "first_layer_to_nearest_ceramic_atom": {"Cu–Si": {"least_angstrom": 2.28, "mean_angstrom": 2.62, "film_atoms": 18, "film_atoms_near_the_least": 14, "near_means_within_angstrom": 0.35}, "Cu–Ti": {"least_angstrom": 2.44, "mean_angstrom": 2.84, "film_atoms": 18, "film_atoms_near_the_least": 6, "near_means_within_angstrom": 0.35}}, "in_the_top_angstrom_of_a_cell_of_the_bare_face": "1 Ti and 2 Si", "area_angstrom2": 97.9, "film_principal_strains": [0.0549, -0.0608], "angle_as_laid_between_film_shortest_in_plane_bond_and_face_shortest_repeat_degrees": 0.0, "k_mesh": [5, 2, 1], "crystals": ["TiSi₂ is indexed in Fddd, with a = 4.771 Å, b = 8.210 Å, c = 8.514 Å, as DFT relaxed it. It started from the Crystallography Open Database's entry 1532210, which PET-MAD relaxed first."], "structure_relaxed_by_PET_MAD": {"cell_angstrom": [[2.397, 4.125, 0.0], [-16.548, 12.375, 0.0], [0.0, 0.0, 25.768]], "elements": ["Si", "Si", "Si", "Si", "Si", "Si", "Si", "Si", "Si", "Si", "Ti", "Ti", "Ti", "Ti", "Ti", "Ti", "Ti", "Ti", "Ti", "Ti", "Si", "Si", "Si", "Si", "Si", "Si", "Si", "Si", "Si", "Si", "Ti", "Ti", "Ti", "Ti", "Ti", "Si", "Si", "Si", "Si", "Si", "Si", "Si", "Si", "Si", "Si", "Ti", "Ti", "Ti", "Ti", "Ti", "Si", "Si", "Si", "Si", "Si", "Si", "Si", "Si", "Si", "Si", "Cu", "Cu", "Cu", "Cu", "Cu", "Cu", "Cu", "Cu", "Cu", "Cu", "Cu", "Cu", "Cu", "Cu", "Cu", "Cu", "Cu", "Cu", "Cu", "Cu", "Cu", "Cu", "Cu", "Cu", "Cu", "Cu", "Cu", "Cu", "Cu", "Cu", "Cu", "Cu", "Cu", "Cu", "Cu", "Cu", "Cu", "Cu", "Cu", "Cu", "Cu", "Cu", "Cu", "Cu", "Cu", "Cu", "Cu", "Cu", "Cu", "Cu", "Cu", "Cu", "Cu", "Cu", "Cu", "Cu", "Cu", "Cu", "Cu", "Cu", "Cu", "Cu", "Cu", "Cu", "Cu", "Cu", "Cu", "Cu", "Cu", "Cu", "Cu", "Cu"], "positions_angstrom": [[-8.231, 8.857, 5.513], [-10.582, 12.982, 5.513], [-15.329, 12.982, 5.513], [-1.132, 4.732, 5.513], [-5.88, 4.732, 5.513], [-8.273, 11.768, 5.513], [-13.02, 11.768, 5.513], [1.177, 3.518, 5.513], [-3.571, 3.518, 5.513], [-5.922, 7.643, 5.513], [-10.625, 10.312, 5.5], [-12.976, 14.437, 5.5], [-1.176, 2.062, 5.5], [-3.527, 6.187, 5.5], [-5.878, 10.312, 5.5], [-8.251, 10.312, 7.63], [-12.999, 10.312, 7.63], [1.198, 2.062, 7.63], [-1.152, 6.187, 7.63], [-5.9, 6.187, 7.63], [-10.646, 11.704, 7.63], [-15.394, 11.704, 7.63], [-1.196, 3.454, 7.63], [-3.547, 7.579, 7.63], [-8.295, 7.579, 7.63], [-5.856, 8.92, 7.63], [-10.604, 8.92, 7.63], [-12.954, 13.045, 7.63], [1.243, 4.796, 7.63], [-3.505, 4.796, 7.63], [-7.085, 8.266, 9.783], [-9.433, 12.374, 9.746], [-14.169, 12.364, 9.759], [0.036, 4.109, 9.785], [-4.722, 4.124, 9.79], [-7.04, 11.001, 9.782], [-11.78, 10.983, 9.733], [-14.125, 15.104, 9.764], [-2.314, 2.728, 9.782], [-4.677, 6.871, 9.787], [-9.478, 9.631, 9.758], [-11.825, 13.765, 9.74], [-0.014, 1.371, 9.77], [-2.37, 5.503, 9.784], [-7.132, 5.523, 9.782], [-9.525, 8.274, 11.913], [-11.819, 12.359, 11.822], [2.449, 4.107, 11.9], [-2.308, 4.113, 11.925], [-4.722, 8.266, 11.927], [-7.18, 9.707, 11.922], [-11.923, 9.687, 11.858], [-14.044, 13.759, 11.868], [0.12, 5.505, 11.917], [-4.724, 5.551, 11.922], [-9.569, 10.992, 11.856], [-14.155, 10.932, 11.911], [0.141, 2.656, 11.924], [-2.287, 6.823, 11.928], [-7.149, 6.882, 11.913], [-10.055, 17.938, 13.964], [-10.989, 15.74, 14.09], [-13.517, 16.014, 14.291], [-12.603, 18.214, 13.94], [-15.068, 18.346, 13.927], [-17.568, 18.469, 13.888], [-13.8, 20.402, 13.991], [-16.292, 20.499, 14.363], [-18.823, 20.618, 13.98], [-21.32, 20.738, 14.367], [-17.64, 22.686, 13.912], [-20.114, 22.788, 13.858], [-22.611, 22.874, 13.894], [-25.082, 22.974, 13.876], [-21.434, 24.926, 14.014], [-23.989, 25.083, 14.341], [-9.985, 12.835, 14.007], [-8.651, 14.83, 13.867], [-9.022, 16.655, 15.998], [-10.093, 14.536, 16.071], [-12.503, 14.957, 16.206], [-11.468, 17.12, 16.075], [-13.927, 17.419, 16.148], [-16.421, 17.601, 16.085], [-12.643, 19.428, 16.137], [-15.114, 19.602, 16.205], [-17.686, 19.826, 16.174], [-20.13, 19.993, 16.222], [-16.52, 21.94, 16.191], [-19.016, 22.105, 16.065], [-21.512, 22.318, 16.158], [-24.017, 22.498, 16.073], [-20.309, 24.342, 16.206], [-22.756, 24.522, 16.225], [-25.398, 24.722, 16.209], [-24.146, 26.798, 16.119], [-10.146, 11.818, 18.212], [-8.948, 13.881, 18.212], [-11.452, 14.11, 18.212], [-10.254, 16.172, 18.212], [-12.758, 16.401, 18.212], [-15.263, 16.631, 18.212], [-11.56, 18.464, 18.212], [-14.064, 18.693, 18.212], [-16.569, 18.922, 18.212], [-19.073, 19.151, 18.212], [-15.37, 20.985, 18.212], [-17.875, 21.214, 18.212], [-20.379, 21.443, 18.212], [-22.884, 21.672, 18.212], [-19.181, 23.505, 18.212], [-21.685, 23.734, 18.212], [-24.19, 23.964, 18.212], [-22.991, 26.026, 18.212], [-10.29, 17.624, 20.268], [-11.488, 15.561, 20.268], [-13.992, 15.79, 20.268], [-12.794, 17.853, 20.268], [-15.298, 18.082, 20.268], [-17.803, 18.311, 20.268], [-14.1, 20.144, 20.268], [-16.604, 20.374, 20.268], [-19.109, 20.603, 20.268], [-21.613, 20.832, 20.268], [-17.91, 22.665, 20.268], [-20.415, 22.894, 20.268], [-22.919, 23.123, 20.268], [-25.424, 23.353, 20.268], [-21.721, 25.186, 20.268], [-24.225, 25.415, 20.268], [-10.182, 13.27, 20.268], [-8.984, 15.332, 20.268]]}, "structure_relaxed_by_DFT": {"cell_angstrom": [[2.397, 4.125, 0.0], [-16.548, 12.375, 0.0], [0.0, 0.0, 25.768]], "elements": ["Si", "Si", "Si", "Si", "Si", "Si", "Si", "Si", "Si", "Si", "Ti", "Ti", "Ti", "Ti", "Ti", "Ti", "Ti", "Ti", "Ti", "Ti", "Si", "Si", "Si", "Si", "Si", "Si", "Si", "Si", "Si", "Si", "Ti", "Ti", "Ti", "Ti", "Ti", "Si", "Si", "Si", "Si", "Si", "Si", "Si", "Si", "Si", "Si", "Ti", "Ti", "Ti", "Ti", "Ti", "Si", "Si", "Si", "Si", "Si", "Si", "Si", "Si", "Si", "Si", "Cu", "Cu", "Cu", "Cu", "Cu", "Cu", "Cu", "Cu", "Cu", "Cu", "Cu", "Cu", "Cu", "Cu", "Cu", "Cu", "Cu", "Cu", "Cu", "Cu", "Cu", "Cu", "Cu", "Cu", "Cu", "Cu", "Cu", "Cu", "Cu", "Cu", "Cu", "Cu", "Cu", "Cu", "Cu", "Cu", "Cu", "Cu", "Cu", "Cu", "Cu", "Cu", "Cu", "Cu", "Cu", "Cu", "Cu", "Cu", "Cu", "Cu", "Cu", "Cu", "Cu", "Cu", "Cu", "Cu", "Cu", "Cu", "Cu", "Cu", "Cu", "Cu", "Cu", "Cu", "Cu", "Cu", "Cu", "Cu", "Cu", "Cu", "Cu", "Cu"], "positions_angstrom": [[-8.231, 8.857, 5.513], [-10.582, 12.982, 5.513], [-15.329, 12.982, 5.513], [-1.132, 4.732, 5.513], [-5.88, 4.732, 5.513], [-8.273, 11.768, 5.513], [-13.02, 11.768, 5.513], [1.177, 3.518, 5.513], [-3.571, 3.518, 5.513], [-5.922, 7.643, 5.513], [-10.625, 10.312, 5.5], [-12.976, 14.437, 5.5], [-1.176, 2.062, 5.5], [-3.527, 6.187, 5.5], [-5.878, 10.312, 5.5], [-8.251, 10.312, 7.63], [-12.999, 10.312, 7.63], [1.198, 2.062, 7.63], [-1.152, 6.187, 7.63], [-5.9, 6.187, 7.63], [-10.646, 11.704, 7.63], [-15.394, 11.704, 7.63], [-1.196, 3.454, 7.63], [-3.547, 7.579, 7.63], [-8.295, 7.579, 7.63], [-5.856, 8.92, 7.63], [-10.604, 8.92, 7.63], [-12.954, 13.045, 7.63], [1.243, 4.796, 7.63], [-3.505, 4.796, 7.63], [-7.088, 8.28, 9.788], [-9.437, 12.381, 9.753], [-14.162, 12.353, 9.773], [0.042, 4.096, 9.797], [-4.72, 4.125, 9.798], [-7.042, 10.99, 9.8], [-11.778, 10.961, 9.742], [-14.124, 15.085, 9.774], [-2.303, 2.698, 9.803], [-4.674, 6.855, 9.802], [-9.48, 9.655, 9.779], [-11.823, 13.776, 9.751], [0.0, 1.384, 9.799], [-2.369, 5.525, 9.804], [-7.136, 5.554, 9.802], [-9.525, 8.284, 11.932], [-11.819, 12.35, 11.838], [2.475, 4.098, 11.927], [-2.309, 4.111, 11.935], [-4.714, 8.274, 11.935], [-7.18, 9.695, 11.93], [-11.928, 9.673, 11.866], [-14.026, 13.753, 11.875], [0.119, 5.461, 11.934], [-4.721, 5.536, 11.928], [-9.555, 11.031, 11.872], [-14.149, 10.92, 11.926], [0.162, 2.664, 11.943], [-2.268, 6.844, 11.934], [-7.128, 6.924, 11.924], [-10.039, 17.946, 13.964], [-11.002, 15.774, 14.082], [-13.529, 16.009, 14.321], [-12.596, 18.188, 13.93], [-15.054, 18.344, 13.9], [-17.55, 18.474, 13.882], [-13.759, 20.387, 14.021], [-16.253, 20.5, 14.364], [-18.798, 20.622, 13.999], [-21.293, 20.742, 14.371], [-17.621, 22.689, 13.89], [-20.094, 22.796, 13.852], [-22.594, 22.864, 13.856], [-25.069, 22.936, 13.852], [-21.419, 24.919, 14.04], [-23.98, 25.043, 14.358], [-9.965, 12.783, 13.994], [-8.649, 14.792, 13.849], [-9.043, 16.645, 15.97], [-10.117, 14.529, 16.049], [-12.523, 14.933, 16.2], [-11.502, 17.105, 16.077], [-13.969, 17.414, 16.142], [-16.458, 17.597, 16.074], [-12.661, 19.406, 16.14], [-15.132, 19.586, 16.204], [-17.692, 19.825, 16.161], [-20.141, 19.987, 16.22], [-16.548, 21.947, 16.172], [-19.042, 22.109, 16.056], [-21.536, 22.334, 16.138], [-24.034, 22.519, 16.059], [-20.31, 24.349, 16.201], [-22.761, 24.535, 16.233], [-25.418, 24.734, 16.208], [-24.164, 26.804, 16.101], [-10.154, 11.823, 18.199], [-8.955, 13.886, 18.199], [-11.46, 14.115, 18.199], [-10.261, 16.177, 18.199], [-12.766, 16.406, 18.199], [-15.27, 16.636, 18.199], [-11.567, 18.469, 18.199], [-14.072, 18.698, 18.199], [-16.576, 18.927, 18.199], [-19.08, 19.156, 18.199], [-15.378, 20.99, 18.199], [-17.882, 21.219, 18.199], [-20.386, 21.448, 18.199], [-22.891, 21.677, 18.199], [-19.188, 23.51, 18.199], [-21.692, 23.74, 18.199], [-24.197, 23.969, 18.199], [-22.998, 26.031, 18.199], [-10.297, 17.629, 20.254], [-11.495, 15.566, 20.254], [-14.0, 15.796, 20.254], [-12.801, 17.858, 20.254], [-15.306, 18.087, 20.254], [-17.81, 18.316, 20.254], [-14.107, 20.15, 20.254], [-16.612, 20.379, 20.254], [-19.116, 20.608, 20.254], [-21.621, 20.837, 20.254], [-17.918, 22.67, 20.254], [-20.422, 22.899, 20.254], [-22.927, 23.128, 20.254], [-25.431, 23.358, 20.254], [-21.728, 25.191, 20.254], [-24.233, 25.42, 20.254], [-10.189, 13.275, 20.254], [-8.991, 15.337, 20.254]]}, "notes_on_the_results": {"warnings": ["By PET-MAD's energies of known phases, these two would react, by 0.06 eV an atom. This is their contact before any new phase has grown."]}, "run_times": ["search of a film's placings with PET-MAD (132 atoms): 148 s on 16 vCPUs (AMD EPYC).", "r²SCAN+rVV10 relaxation of a slab, 5 runs (60 to 132 atoms): 73 to 1,031 s each on 16 vCPUs (AMD EPYC, Intel Xeon)."]}